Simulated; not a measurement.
{"formula": "BaTe2F10", "space_group": "C2/c", "property": "effective masses", "method": {"name": "r²SCAN+rVV10 without spin–orbit coupling or phonons, as the bare bands' conductivity masses, averaged over each edge's carriers at 300 K", "program": "The DFT code and BoltzTraP2 26.3.1", "known_error": "We have no test on bands as narrow as its holes', whose masses depend strongly on the functional, and whose real carriers often hop as small polarons, while in our tests the electrons' masses of 12 semiconductors were 8% off HSE06's."}, "notes": ["The layers lie in the bc plane.", "A carrier's mass is the harmonic mean over directions.", "The distance to the next band is the least at one k-point, among the states within 0.1 eV of the edge.", "Spin–orbit coupling on its heavy atoms can change the masses markedly.", "Coordinates of k are in the reciprocal axes of the conventional cell.", "The remaining notes are on the crystal's structure and ground state.", "The gap of a halide in r²SCAN+rVV10 is typically 25 to 35% too narrow, by our tests."], "values": {"electron_mass_mₑ": 1.4, "electron_masses_by_direction_mₑ": {"along b": 1.1, "at 5° from c": 1.2, "at 5° from the normal to the bc plane": 2.4}, "electron_mass_within_layers_mₑ": 1.2, "electron_density_of_states_mass_mₑ": 2.2, "effective_density_of_conduction_states_at_300_K_per_cm3": 8e+19, "conduction_bottom_at": "near k = (1, 0.36, 0)", "distance_to_the_next_conduction_band_eV": 0.19, "hole_mass_mₑ": 3.4, "hole_masses_by_direction_mₑ": {"at 27° from the normal to the ab plane": 1.5, "along b": 6.0, "at 3° from [10−1]": 19}, "hole_mass_within_layers_mₑ": 4.1, "hole_density_of_states_mass_mₑ": 6.6, "effective_density_of_valence_states_at_300_K_per_cm3": 4.3e+20, "valence_top_at": "near k = (0, 0.27, 0)", "distance_to_the_next_valence_band_eV": 0.0}, "structure": {"cell": {"a": 17.112, "b": 4.816, "c": 9.992, "beta": 111.54}, "sites": [["Ba", "4e", 0, 0.04, 0.25], ["Te", "8f", 0.1606, 0.452, 0.5642], ["F", "8f", 0.061, 0.2538, 0.555], ["F", "8f", 0.0737, 0.4389, 0.8695], ["F", "8f", 0.1094, 0.2747, 0.1522], ["F", "8f", 0.1676, 0.0968, 0.4625], ["F", "8f", 0.2024, 0.2612, 0.7485]], "relaxed_in": "r²SCAN+rVV10", "starting_structure": "a calculated one from the Materials Project"}, "ground_state": {"method": "r²SCAN+rVV10", "program": "dft", "energy_above_hull_meV_per_atom": 0, "magnetic_order": "none"}, "run_times": {"this_property": ["r²SCAN+rVV10 single point with band energies, 5 runs (26 atoms, 30 k-points): from 11 s (bands at 46 k-points) to 65 s (bands at 284 k-points) on 16 vCPUs (AMD EPYC), summing to 3.9 min.", "r²SCAN+rVV10 single point with band energies (26 atoms, 30 k-points, bands at 2 k-points): 16 s on 4 vCPUs (AMD EPYC).", "BoltzTraP2, band interpolation and Boltzmann transport (26 atoms, 7 bands, 557 irreducible k-points): 5 s on 4 vCPUs (AMD EPYC).", "Together these used 64 vCPU-minutes."]}}